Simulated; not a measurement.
{"formula": "GdFe2B2", "space_group": "I4/mmm", "property": "electric field gradients and quadrupole couplings", "method": {"name": "r²SCAN", "program": "dft", "known_error": "In our tests on 74 crystals, none a known magnet or with a U, 83 quadrupole couplings lay typically 10% from the measured ones, but small ones can be far off, and in four salts with nearly degenerate d orbitals Fe's Mössbauer splittings were mostly 1.6 to 3 times too large."}, "notes": ["The gradients are for atoms at rest. Vzz is the tensor's principal value of largest size. A coupling is the size of eQVzz/h, for the isotope's tabulated quadrupole moment Q (Stone, IAEA, INDC(NDS)-0833, 2021).", "Spin–orbit coupling is left out, which can move the gradients at and beside Gd. In our tests it moved some heavy elements' by next to nothing, and Bi's in Bi₂Se₃ by over half.", "The gradient at Gd is less sure than the known error says: in our tests on three metals, Gd's was 0.4 to 1.6 times the measured one.", "The gradients are those of the magnetic state, whose order, uneven filling of the orbitals or slight distortion can give a site a gradient or an asymmetry that the structure's symmetry forbids. Where it makes a site's atoms differ, the largest is given. An NQR line leaves out the hyperfine field of that order, which would split it.", "The remaining notes are on the crystal's structure and ground state.", "r²SCAN puts the magnetic metals Cr, Fe and Co too low in energy beside many of their compounds, so one that has been made can seem unstable, most of all where that element is among its competing phases.", "r²SCAN can give a metal moments that are too large, or that the real one lacks, and can choose the wrong order."], "caution": "Some of these results are doubtful; see the notes after them.", "values": {"sites": {"Gd": {"Vzz_1e21_V_per_m2": -17.0, "asymmetry": 0.0, "isotope": "155Gd", "quadrupole_coupling_size_MHz": 523, "highest_NQR_line_MHz": 261}, "Fe": {"Vzz_1e21_V_per_m2": 0.34, "asymmetry": 0.0}, "B": {"Vzz_1e21_V_per_m2": 0.84, "asymmetry": 0.0, "Vzz_axis": "along c", "isotope": "11B", "quadrupole_coupling_size_MHz": 0.821, "highest_NQR_line_MHz": 0.41}}}, "structure": {"cell": {"a": 3.467, "c": 10.224}, "sites": [["Gd", "2a", 0, 0, 0], ["Fe", "4d", 0, 0.5, 0.25], ["B", "4e", 0, 0, 0.3593]], "relaxed_in": "r²SCAN", "starting_structure": "a calculated one from the Open Quantum Materials Database"}, "ground_state": {"method": "r²SCAN", "program": "dft", "energy_above_hull_meV_per_atom": 48, "magnetic_order": "ferrimagnetic"}, "notes_on_the_results": {"notes": ["By Löwdin's projections, B's p orbital along the axis of Vzz holds 0.83 electrons, and the two across it 0.94 each on average. These counts move charge from anions to cations, so they compare only between sites with like neighbours, and to about 0.03 electron. In our tests an imbalance of under 0.2 electron followed the gradient poorly.", "At Gd and Fe, a coarser mesh of k-points may change the gradient by up to a quarter, or by 0.04 × 10²¹ V/m² where it is small.", "The remaining notes are on the crystal's structure and ground state.", "One compound that might be among its lowest competing phases, Gd₂Fe₇B₇ (from the Materials Project, space group Pccn, with 128 atoms in its primitive cell), went uncalculated, so the energy above the hull may be too low.", "Learned potentials relaxed some other structures of this formula and put them higher, and DFT didn't calculate them, so one may still be lower."]}, "run_times": {"this_property": ["r²SCAN single point with electric field gradients (5 atoms, 6,561 k-points, spin-polarised): 39 s on 16 vCPUs (AMD EPYC).", "r²SCAN single point with electric field gradients (5 atoms, 3,087 k-points, spin-polarised): 69 s on 4 vCPUs (AMD EPYC).", "r²SCAN single point (5 atoms, 1,600 k-points, spin-polarised): 54 s on 4 vCPUs (AMD EPYC).", "Together these used 19 vCPU-minutes."]}}